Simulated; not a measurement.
{"formula": "La4IrPt3", "space_group": "Pmm2", "property": "relaxed structure and formation energy", "method": {"name": "r²SCAN", "program": "our DFT code", "known_error": "On alloys and other crystals with few anions or none in our tests, it missed measured formation enthalpies by 0.05 eV per atom and volumes by 1.5% on average. Its competing phases and elements may have used any of our builds. Put on one zero, their energies agreed within 0.13 meV per atom in nine of ten, but about one magnetic run in fifty ended in another state."}, "notes": ["A learned potential took the relaxation's first steps, and DFT finished it. No distortion of lower symmetry was looked for, except any that an order of spins or orbitals brings, so the crystal may be unstable against one.", "The values with spin–orbit coupling rest on a further run, with no atom moved. All the others leave it out. In our tests on six compounds, our DFT code and VASP differed by 0.01 eV per atom on average in the coupling's effect on the formation energy.", "The hull is built from a list of measured and predicted phases of these elements, in the same method. Most of those were relaxed by a learned potential and then loosely by DFT, which in a few left the potential's cell as it was.", "In our tests the cohesive energies of 22 transition metals missed by 0.4 eV per atom on average, and a compound carries its elements' errors in proportion.", "The states at the Fermi level are averaged over about 0.1 eV.", "A label such as La1 counts that element's sites, in the structure's order.", "The formation energy is relative to double hcp La, fcc Ir and fcc Pt.", "Our list of phases has no other structure of this formula, so none was compared."], "values": {"formation_energy_eV_per_atom": -1.152, "energy_above_hull_meV_per_atom": 7, "cohesive_energy_eV_per_atom": 6.14, "band_gap_eV": 0.0, "states_at_fermi_level_per_eV_per_atom": 0.66, "unenhanced_sommerfeld_coefficient_mJ_per_K2_per_mol_of_atoms": 1.55, "density_g_per_cm3": 11.1, "volume_Å3_per_atom": 24.93, "magnetic_order": "none", "formation_energy_with_spin_orbit_eV_per_atom": -1.112, "band_gap_with_spin_orbit_eV": 0.0, "states_at_fermi_level_with_spin_orbit_per_eV_per_atom": 0.64, "dimensions_of_bonding": 3, "is_polar": true, "nearest_neighbours_Å": {"La–Ir": 2.9, "Pt–Pt": 3.0, "La–Pt": 3.04}, "neighbours": {"La1": "1 Ir at 2.90 Å, 6 Pt (4 at 3.07 and 2 at 3.30 Å) and 8 La (2 at 3.84, 4 at 3.86 and 2 at 4.00 Å)", "La2": "7 Pt (4 at 3.04, 1 at 3.06 and 2 at 3.18 Å) and 8 La (2 at 3.84, 4 at 3.99 and 2 at 4.00 Å)", "La3": "5 Pt (4 at 3.04 and 1 at 3.11 Å), 2 Ir at 3.19 Å and 8 La (2 at 3.71, 4 at 3.99 and 2 at 4.00 Å)", "La4": "4 Ir at 3.04 Å, 3 Pt (1 at 3.07 and 2 at 3.22 Å) and 8 La (2 at 3.71, 4 at 3.86 and 2 at 4.00 Å)", "Ir": "7 La (1 at 2.90, 4 at 3.04 and 2 at 3.19 Å) and 2 Pt at 3.04 Å", "Pt1": "7 La (4 at 3.04, 1 at 3.06 and 2 at 3.22 Å) and 2 Ir at 3.04 Å", "Pt2 and Pt3": "2 Pt at 3.00 Å and 7 La at 3.04 to 3.30 Å"}, "lowest_mixture_of_other_formulas": [{"formula": "LaPt", "space_group": "Cmcm", "share_of_atoms": 0.5, "formation_energy_eV_per_atom": -1.273, "structure_is_from": "the Materials Project"}, {"formula": "La2IrPt", "space_group": "P-3m1", "share_of_atoms": 0.5, "formation_energy_eV_per_atom": -1.045, "structure_is_by_analogy": true}], "energy_above_that_mixture_meV_per_atom": 7}, "structure": {"cell": {"a": 4.001, "b": 4.482, "c": 11.123}, "sites": [["La", "1a", 0, 0, 0], ["La", "1b", 0, 0.5, 0.2799], ["La", "1c", 0.5, 0, 0.5156], ["La", "1d", 0.5, 0.5, 0.7817], ["Ir", "1a", 0, 0, 0.739], ["Pt", "1b", 0, 0.5, 0.5547], ["Pt", "1c", 0.5, 0, 0.2361], ["Pt", "1d", 0.5, 0.5, 0.0574]], "relaxed_in": "r²SCAN", "before_relaxation": {"source": "a calculated one from the Alexandria database", "space_group": "Pmm2", "cell": {"a": 3.995, "b": 4.502, "c": 11.164}, "sites": [["La", "1a", 0, 0, 0], ["La", "1b", 0, 0.5, 0.2787], ["La", "1c", 0.5, 0, 0.5149], ["La", "1d", 0.5, 0.5, 0.7801], ["Ir", "1a", 0, 0, 0.7378], ["Pt", "1b", 0, 0.5, 0.5526], ["Pt", "1c", 0.5, 0, 0.2359], ["Pt", "1d", 0.5, 0.5, 0.0555]]}}, "notes_on_the_results": {"notes": ["The relaxed crystal is itself among the listed phases, one from Alexandria.", "No lower state came from starting with parallel spins."]}, "run_times": {"relaxation_and_ground_state": ["The learned potential PET-MAD, first guess at the structure, which DFT may not use (8 atoms): 15 s on 4 vCPUs (Intel Xeon).", "Our DFT code, r²SCAN single point, 5 runs (8 atoms): from 17 s (168 k-points, light settings) to 36 s (432 k-points) on 4 vCPUs (AMD EPYC), summing to 2.3 min.", "Our DFT code, r²SCAN relaxation, 2 runs (8 atoms): 17 s (192 k-points, 6 steps) and 21 s (432 k-points, 4 steps) on 16 vCPUs (AMD EPYC).", "Our DFT code, r²SCAN single point with band energies (8 atoms, 240 k-points, bands at 225 k-points): 18 s on 16 vCPUs (AMD EPYC).", "Our DFT code, r²SCAN single point with density of states (8 atoms, 147 k-points, 1,176-point k-mesh for the density of states): 14 s on 16 vCPUs (AMD EPYC).", "Our DFT code, r²SCAN+SOC single point with density of states (8 atoms, 147 k-points, 1,176-point k-mesh for the density of states): 75 s on 16 vCPUs (AMD EPYC).", "Together these used 49 vCPU-minutes."]}}